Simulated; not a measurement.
{"formula": "Mo4Mn3", "space_group": "P6/mmm", "property": "altermagnetism and spin splitting", "method": {"name": "r²SCAN", "program": "dft", "known_error": "Its classing of a given order agreed with a second analysis for all 137 antiferromagnets in our tests, so it is as sure as the calculated order and structure."}, "notes": ["The remaining notes are on the crystal's structure and ground state.", "A non-collinear magnetic order, of which none was calculated, may be lower.", "r²SCAN can give a metal moments that are too large, or that the real one lacks, and can choose the wrong order."], "caution": "The crystal's structure or ground state is in some doubt; see the notes after the results.", "structure": {"cell": {"a": 4.88, "c": 4.861}, "sites": [["Mo", "2c", "1/3", "2/3", 0], ["Mo", "2e", 0, 0, 0.245], ["Mn", "3g", 0.5, 0, 0.5]], "relaxed_in": "r²SCAN", "starting_structure": "a calculated one from the Alexandria database"}, "values": {"is_altermagnet": false, "largest_spin_moment_within_a_sphere_μB": 2.74}, "ground_state": {"method": "r²SCAN", "program": "dft", "energy_above_hull_meV_per_atom": 108, "magnetic_order": "antiferromagnetic"}, "notes_on_the_results": {"notes": ["In the calculated order, spins are opposed in 2/3 of the Mn–Mn pairs at 2.44 Å. The real crystal's pattern can be another.", "It isn't an altermagnet, since a translation takes one spin's atoms to the other's, which makes the two spins' bands the same at every k-point. None of the orders that were searched is one.", "The remaining notes are on the crystal's structure and ground state.", "In its magnetic order, a distortion strains the crystal by up to 0.4% and shifts atoms by up to 0.08 Å, which is averaged out in the structure that is given."]}}